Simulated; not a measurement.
{"formula": "Sr3AlSbO7", "space_group": "I4mm", "property": "relaxed structure and formation energy", "method": {"name": "r²SCAN", "program": "dft", "known_error": "On oxides and halides in our tests, it missed measured formation enthalpies by 0.07 eV per atom and volumes by 1% on average. Its competing phases and elements may have used any of our builds. Put on one zero, their energies agreed within 0.13 meV per atom in nine of ten, but about one magnetic run in fifty ended in another state."}, "notes": ["A learned potential took the relaxation's first steps, and DFT finished it. No distortion of lower symmetry was looked for, except any that an order of spins or orbitals brings, so the crystal may be unstable against one.", "The values with spin–orbit coupling rest on a further run, with no atom moved. All the others leave it out.", "The hull is built from a list of measured and predicted phases of these elements, in the same method. Most of those were relaxed by a learned potential and then loosely by DFT, which in a few left the potential's cell as it was.", "A label such as Sr1 counts that element's sites, in the structure's order.", "The formation energy is relative to fcc Sr (ferromagnetic in r²SCAN, unlike the real metal; the moments lower that metal by about 8 meV per Sr atom), fcc Al, rhombohedral Sb and O₂ molecules.", "Our list of phases has no other structure of this formula, so none was compared.", "The gap in r²SCAN is typically 20 to 30% too narrow, by our tests."], "values": {"formation_energy_eV_per_atom": -2.774, "energy_above_hull_meV_per_atom": 50, "cohesive_energy_eV_per_atom": 5.39, "band_gap_eV": 1.9, "gap_is_direct": false, "least_direct_gap_eV": 2.5, "density_g_per_cm3": 5.52, "volume_Å3_per_atom": 13.13, "magnetic_order": "none", "formation_energy_with_spin_orbit_eV_per_atom": -2.77, "band_gap_with_spin_orbit_eV": 1.91, "least_direct_gap_with_spin_orbit_eV": 2.49, "dimensions_of_bonding": 3, "is_polar": true, "nearest_neighbours_Å": {"Al–O": 1.86, "Sb–O": 1.91, "Sr–O": 2.35}, "neighbours": {"Sr1": "9 O (4 at 2.61, 1 at 2.65 and 4 at 2.76 Å)", "Sr2": "12 O (4 at 2.56, 4 at 2.78 and 4 at 3.17 Å) [SrO₁₂ cuboctahedron]", "Sr3": "9 O (1 at 2.35, 4 at 2.71 and 4 at 2.74 Å)", "Al": "6 O (1 at 1.86, 4 at 1.95 and 1 at 2.32 Å) [AlO₆ octahedron, uneven bonds, angles 85 to 95°]", "Sb": "6 O (1 at 1.91, 4 at 1.94 and 1 at 2.00 Å) [SbO₆ octahedron, angles 87 to 93°]", "O1": "1 Al at 1.86 Å and 5 Sr (1 at 2.35 and 4 at 2.76 Å)", "O2": "1 Sb at 1.91 Å, 1 Al at 2.32 Å (Sb–O–Al 180°) and 4 Sr at 2.78 Å", "O3": "1 Sb at 2.00 Å and 5 Sr (1 at 2.65 and 4 at 2.74 Å)", "O4": "2 Al at 1.95 Å (169° apart) and 4 Sr (2 at 2.56 and 2 at 2.61 Å)", "O5": "2 Sb at 1.94 Å (173° apart) and 4 Sr (2 at 2.71 and 2 at 3.17 Å)"}, "shortest_distances_of_other_pairs_Å": {"Sr–Al": 3.16, "Sr–Sb": 3.4, "Sr–Sr": 3.42, "Al–Al": 3.88, "Sb–Sb": 3.88}, "lowest_mixture_of_other_formulas": [{"formula": "Sr6Sb2O11", "space_group": "P1", "share_of_atoms": 0.452, "formation_energy_eV_per_atom": -2.655, "structure_is_by_analogy": true}, {"formula": "Sr2AlSbO6", "space_group": "Fm-3m", "share_of_atoms": 0.357, "formation_energy_eV_per_atom": -2.785, "structure_is_from": "the Materials Project"}, {"formula": "Sr3Al4O9", "space_group": "P-1", "share_of_atoms": 0.191, "formation_energy_eV_per_atom": -3.296, "structure_is_by_analogy": true}], "energy_above_that_mixture_meV_per_atom": 50}, "structure": {"cell": {"a": 3.881, "c": 20.922}, "sites": [["Sr", "2a", 0, 0, 0], ["Sr", "2a", 0, 0, 0.1633], ["Sr", "2a", 0, 0, 0.3734], ["Al", "2a", 0, 0, 0.5749], ["Sb", "2a", 0, 0, 0.7774], ["O", "2a", 0, 0, 0.4859], ["O", "2a", 0, 0, 0.6859], ["O", "2a", 0, 0, 0.8732], ["O", "4b", 0, 0.5, 0.0837], ["O", "4b", 0, 0.5, 0.2829]], "relaxed_in": "r²SCAN", "before_relaxation": {"source": "a calculated one, made by putting other elements into a structure from the Materials Project or the Crystallography Open Database and relaxing it with the learned potential PET-OMat", "space_group": "I4mm", "cell": {"a": 3.927, "c": 21.245}, "sites": [["Sr", "2a", 0, 0, 0], ["Sr", "2a", 0, 0, 0.1626], ["Sr", "2a", 0, 0, 0.3744], ["Al", "2a", 0, 0, 0.5736], ["Sb", "2a", 0, 0, 0.7797], ["O", "2a", 0, 0, 0.4863], ["O", "2a", 0, 0, 0.6882], ["O", "2a", 0, 0, 0.8757], ["O", "4b", 0, 0.5, 0.0839], ["O", "4b", 0, 0.5, 0.2866]]}}, "notes_on_the_results": {"notes": ["Through its 9 O, Sr1 shares faces with 5 Sr and 4 Al, edges with 4 Sr, and corners with 8 Sr and 1 Sb. Through its 12 O, Sr2 shares faces with 6 Sr, 4 Al and 4 Sb, and corners with 12 Sr. Through its 9 O, Sr3 shares faces with 5 Sr and 4 Sb, edges with 4 Sr, and corners with 8 Sr and 1 Al. Through its 6 O, Al shares faces with 8 Sr, and corners with 1 Sr, 4 Al (Al–O–Al 169°) and 1 Sb. Through its 6 O, Sb shares faces with 8 Sr, and corners with 1 Sr, 1 Al and 4 Sb (Sb–O–Sb 173°).", "No moments survive from a start with parallel spins.", "The band gap is indirect, from the zone-boundary point k = (0.5, 0.5, 0) to Γ. The least direct gap lies at Γ. Here k is in the reciprocal axes of the conventional cell."]}, "run_times": {"relaxation_and_ground_state": ["The learned potential PET-MAD, first guess at the structure, which DFT may not use (12 atoms): 12 s on 4 vCPUs (AMD EPYC).", "r²SCAN single point, 3 runs (12 atoms): from 8 s (49 k-points) to 13 s (72 k-points, spin-polarised) on 4 vCPUs (AMD EPYC), summing to 33 s.", "r²SCAN relaxation (12 atoms, 72 k-points, 7 steps): 14 s on 4 vCPUs (AMD EPYC).", "r²SCAN single point with band energies, 2 runs (12 atoms, 72 k-points): 9 s (bands at 16 k-points) and 20 s (bands at 56 k-points) on 4 vCPUs (AMD EPYC).", "r²SCAN+SOC single point with band energies (12 atoms, 49 k-points, bands at 9 k-points): 22 s on 4 vCPUs (AMD EPYC).", "Together these used 7.3 vCPU-minutes."]}}